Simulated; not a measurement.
{"material": "amorphous Y₂O₃", "defect": "interstitial N", "method": "These results are calculated by density functional theory, in the hybrid HSE06 unless a key names another functional. The film is modelled by 6 periodic cells, with no surface, which were chosen from 12 for a low energy and a wide gap. First the learned potential PET-MAD-S 1.6 quenched them from the melt at about 600 K/ps, with springs to keep hot anions from pairing. r²SCAN then aged each by keeping whichever of over 100 local disturbances lowered it, and r²SCAN+rVV10 relaxed it to zero stress. Plain r²SCAN then relaxed its atoms once more. Each site is a random hollow of a cell. The film only relaxes about the defect, and isn't melted or annealed with it, so an impurity that was there during growth may be bonded otherwise. The search can move the defect by a bond or more, and to another place at each charge. Our plane-wave PAW DFT code relaxed each charge at fixed volume and spin, first in r²SCAN (500 eV) from distorted starts and from the neighbouring charges' structures, and then in HSE06 (450 eV) from the best of those, at the k-point (¼, ¼, ¼), with Γ too for the band edges. Spin–orbit coupling and zero-point motion are left out. Charged cells have Kumagai and Oba's correction, and vertical levels that of Gake et al., both in our own code, with the film's dielectric constants from perturbation theory in r²SCAN, at Γ in one to three of its cells.", "known_error": "In our tests, mostly on vacancies, H and main-group guests in oxides and nitrides, a site's thermodynamic level in HSE06 moved by 0.05 eV in VASP at the same structures (root mean square), by 0.2 in a cell four times as large, and by 0.2 with 60% more starts, which moved a mean of six sites by 0.1. Most hardly moved, and a few by 1 eV or more. Those starts moved HSE06's vertical levels by 0.4 eV, and formation energies in both HSE06 and r²SCAN by 0.2, apart from two sites in Si₃N₄. Where we compared them, HSE06's gaps of such cells lay from about 1.5 eV under measured ones (SiO₂ and AlN) to about 1 over (Nb₂O₅), so whether a level near an edge is in a real film's gap isn't settled.", "check_against_measurements": "In HSE06, eleven vertical levels in amorphous oxides were 0.9 eV from measured absorption, photoemission and detrapping energies (root mean square), which misses our bar of 0.6, though an absorption also has the attraction that these leave out. The error in a change was 1.2 eV, against 2.1 for predicting none. HSE06's thermodynamic levels in two silicate glasses failed against redox potentials in melts: under 80% of pairs were in order, and changes were worse than predicting none. A melt compensates each charge and these cells don't, and the errors follow the defect's charge, by about 1 eV for each unit.", "definitions": "A level is the Fermi level at which two relaxed charges are equal in energy, whatever barrier lies between them. A vertical level keeps the atoms of its first charge, and has no attraction between electron and hole. Each method's edges are its own highest filled and lowest empty levels of the same cell with nothing added. They can be tail states, and they and the film's own traps can lie on the miscoordinated atoms that a fast quench leaves. U is the level at which a charge gains an electron less that at which it loses one. It is given only at sites where every carrier is on or beside the defect, so its mean needn't be the difference of the mean levels. A carrier counts as spread if under about half of it lies in a sphere of 15 atoms' volume. So small a cell can't hold a shallow, hydrogen-like state. A state with no unpaired electron is spin-restricted. Each method has its own state of each charge, which is the lowest that it found, except that one with a spread carrier has to be 0.7 eV lower to count, and one with a carrier trapped elsewhere 0.5 eV. Charges that weren't tried can be lower, as the film itself can trap further carriers. A bond is any contact within 0.45 Å of the covalent radii's sum that no third atom bridges at over 80°. Formation energies have the Fermi level at the method's own valence edge, and exchange atoms with N₂ molecules. They leave out what the glass itself gained, where undoing the defect shows a gain.", "charges_tried": ["+1", "0", "−1", "−2", "−3"], "sites": 5, "further_sites_left_out_as_their_cells_began_to_crystallise_in_the_search": ["site 1 of 6"], "levels": [{"charges": "+1/0", "above_valence_edge_in_hse06_ev": {"mean": 1.97, "standard_deviation": 0.36, "sites": 5}, "below_conduction_edge_in_hse06_ev": {"mean": 3.18, "standard_deviation": 0.45, "sites": 5}, "above_valence_edge_by_site_in_hse06_ev": [1.79, 1.87, 1.88, 2.62, 1.72], "above_valence_edge_in_r2scan_ev": {"mean": 1.22, "standard_deviation": 0.35, "sites": 5}}, {"charges": "0/−1", "above_valence_edge_in_hse06_ev": {"mean": 2.4, "standard_deviation": 0.29, "sites": 5}, "below_conduction_edge_in_hse06_ev": {"mean": 2.75, "standard_deviation": 0.29, "sites": 5}, "above_valence_edge_by_site_in_hse06_ev": [2.53, 2.53, 2.47, 2.59, 1.9], "above_valence_edge_in_r2scan_ev": {"mean": 1.61, "standard_deviation": 0.32, "sites": 5}}, {"charges": "−1/−2", "above_valence_edge_in_hse06_ev": {"mean": 3.48, "standard_deviation": 0.07, "sites": 5}, "below_conduction_edge_in_hse06_ev": {"mean": 1.67, "standard_deviation": 0.12, "sites": 5}, "above_valence_edge_by_site_in_hse06_ev": [3.48, 3.56, 3.43, 3.56, 3.39], "above_valence_edge_in_r2scan_ev": {"mean": 2.51, "standard_deviation": 0.08, "sites": 5}}, {"charges": "−2/−3", "above_valence_edge_in_hse06_ev": {"mean": 2.68, "standard_deviation": 0.32, "sites": 5}, "below_conduction_edge_in_hse06_ev": {"mean": 2.47, "standard_deviation": 0.24, "sites": 5}, "above_valence_edge_by_site_in_hse06_ev": [2.84, 3.14, 2.65, 2.48, 2.3], "above_valence_edge_in_r2scan_ev": {"mean": 1.9, "standard_deviation": 0.29, "sites": 5}}, {"charges": "+1/−1", "above_valence_edge_in_hse06_ev": {"mean": 2.19, "standard_deviation": 0.28, "sites": 5}, "below_conduction_edge_in_hse06_ev": {"mean": 2.97, "standard_deviation": 0.33, "sites": 5}, "above_valence_edge_by_site_in_hse06_ev": [2.16, 2.2, 2.18, 2.6, 1.81], "above_valence_edge_in_r2scan_ev": {"mean": 1.42, "standard_deviation": 0.3, "sites": 5}}, {"charges": "−1/−3", "above_valence_edge_in_hse06_ev": {"mean": 3.08, "standard_deviation": 0.19, "sites": 5}, "below_conduction_edge_in_hse06_ev": {"mean": 2.07, "standard_deviation": 0.12, "sites": 5}, "above_valence_edge_by_site_in_hse06_ev": [3.16, 3.35, 3.04, 3.02, 2.84], "above_valence_edge_in_r2scan_ev": {"mean": 2.2, "standard_deviation": 0.16, "sites": 5}}], "vertical_levels": [{"from_charge": "+1", "to_charge": "0", "above_valence_edge_in_hse06_ev": {"mean": 3.66, "standard_deviation": 0.44, "sites": 5}, "below_conduction_edge_in_hse06_ev": {"mean": 1.49, "standard_deviation": 0.49, "sites": 5}, "above_valence_edge_by_site_in_hse06_ev": [3.6, 3.71, 3.36, 4.38, 3.25]}, {"from_charge": "0", "to_charge": "+1", "above_valence_edge_in_hse06_ev": {"mean": 0.45, "standard_deviation": 0.23, "sites": 5}, "below_conduction_edge_in_hse06_ev": {"mean": 4.71, "standard_deviation": 0.3, "sites": 5}, "above_valence_edge_by_site_in_hse06_ev": [0.25, 0.51, 0.42, 0.81, 0.26]}, {"from_charge": "0", "to_charge": "−1", "above_valence_edge_in_hse06_ev": {"mean": 3.9, "standard_deviation": 0.38, "sites": 5}, "below_conduction_edge_in_hse06_ev": {"mean": 1.25, "standard_deviation": 0.41, "sites": 5}, "above_valence_edge_by_site_in_hse06_ev": [3.88, 4.0, 3.84, 4.42, 3.36]}, {"from_charge": "−1", "to_charge": "0", "above_valence_edge_in_hse06_ev": {"mean": 0.91, "standard_deviation": 0.28, "sites": 5}, "below_conduction_edge_in_hse06_ev": {"mean": 4.25, "standard_deviation": 0.24, "sites": 5}, "above_valence_edge_by_site_in_hse06_ev": [1.14, 1.07, 0.98, 0.91, 0.44]}, {"from_charge": "−2", "to_charge": "−1", "above_valence_edge_in_hse06_ev": {"mean": 0.84, "standard_deviation": 0.22, "sites": 5}, "below_conduction_edge_in_hse06_ev": {"mean": 4.31, "standard_deviation": 0.13, "sites": 5}, "above_valence_edge_by_site_in_hse06_ev": [0.82, 1.16, 0.93, 0.62, 0.67]}, {"from_charge": "−2", "to_charge": "−3", "above_valence_edge_in_hse06_ev": {"mean": 4.32, "standard_deviation": 0.32, "sites": 5}, "below_conduction_edge_in_hse06_ev": {"mean": 0.84, "standard_deviation": 0.28, "sites": 5}, "above_valence_edge_by_site_in_hse06_ev": [4.18, 4.5, 4.74, 3.88, 4.3]}, {"from_charge": "−3", "to_charge": "−2", "above_valence_edge_in_hse06_ev": {"mean": 1.36, "standard_deviation": 0.3, "sites": 5}, "below_conduction_edge_in_hse06_ev": {"mean": 3.79, "standard_deviation": 0.23, "sites": 5}, "above_valence_edge_by_site_in_hse06_ev": [1.47, 1.83, 1.12, 1.28, 1.11]}], "u_by_charge_in_hse06_ev": {"0": {"mean": 0.43, "standard_deviation": 0.33, "sites": 5}, "−1": {"mean": 1.08, "standard_deviation": 0.23, "sites": 5}, "−2": {"mean": -0.8, "standard_deviation": 0.29, "sites": 5}}, "states_in_hse06": [{"charge": "+1", "sites_by_where_its_carriers_lie": {"on or beside the defect": 5}, "sites_where_it_is_the_lowest_of_the_charges_tried_somewhere_in_the_gap": 5, "sites_by_unpaired_electrons": {"2": 5}, "sites_by_element_with_most_spin": {"N": 5}, "sites_with_a_new_bond_between_anions": {"N–O": 5}, "spin_on_the_added_N_where_the_state_has_unpaired_electrons": {"mean": 1.31, "standard_deviation": 0.06, "sites": 5}, "bonds_of_the_added_N": {"Y": {"mean_number": 2.0, "mean_length_angstrom": 2.62}, "O": {"mean_number": 1.0, "mean_length_angstrom": 1.25}}, "formation_energy_in_hse06_ev": {"mean": 1.26, "standard_deviation": 0.48, "sites": 5}, "formation_energy_in_r2scan_ev": {"mean": 1.91, "standard_deviation": 0.48, "sites": 5}}, {"charge": "0", "sites_by_where_its_carriers_lie": {"on or beside the defect": 5}, "sites_where_it_is_the_lowest_of_the_charges_tried_somewhere_in_the_gap": 4, "sites_by_unpaired_electrons": {"1": 5}, "sites_by_element_with_most_spin": {"N": 5}, "sites_with_a_new_bond_between_anions": {"N–O": 5}, "spin_on_the_added_N_where_the_state_has_unpaired_electrons": {"mean": 0.68, "standard_deviation": 0.02, "sites": 5}, "bonds_of_the_added_N": {"Y": {"mean_number": 2.8, "mean_length_angstrom": 2.52}, "O": {"mean_number": 1.0, "mean_length_angstrom": 1.36}}, "formation_energy_in_hse06_ev": {"mean": 3.24, "standard_deviation": 0.11, "sites": 5}, "formation_energy_in_r2scan_ev": {"mean": 3.13, "standard_deviation": 0.14, "sites": 5}}, {"charge": "−1", "sites_by_where_its_carriers_lie": {"on or beside the defect": 5}, "sites_where_it_is_the_lowest_of_the_charges_tried_somewhere_in_the_gap": 5, "sites_by_unpaired_electrons": {"0": 5}, "sites_with_a_new_bond_between_anions": {"N–O": 5}, "bonds_of_the_added_N": {"Y": {"mean_number": 4.2, "mean_length_angstrom": 2.44}, "O": {"mean_number": 1.0, "mean_length_angstrom": 1.5}}, "formation_energy_in_hse06_ev": {"mean": 5.64, "standard_deviation": 0.24, "sites": 5}, "formation_energy_in_r2scan_ev": {"mean": 4.74, "standard_deviation": 0.3, "sites": 5}}, {"charge": "−2", "sites_by_where_its_carriers_lie": {"on or beside the defect": 5}, "sites_where_it_is_the_lowest_of_the_charges_tried_somewhere_in_the_gap": 0, "sites_by_unpaired_electrons": {"1": 5}, "sites_by_element_with_most_spin": {"N": 5}, "spin_on_the_added_N_where_the_state_has_unpaired_electrons": {"mean": 0.82, "standard_deviation": 0.04, "sites": 5}, "bonds_of_the_added_N": {"Y": {"mean_number": 4.6, "mean_length_angstrom": 2.48}}, "formation_energy_in_hse06_ev": {"mean": 9.12, "standard_deviation": 0.29, "sites": 5}, "formation_energy_in_r2scan_ev": {"mean": 7.25, "standard_deviation": 0.34, "sites": 5}}, {"charge": "−3", "sites_where_it_is_the_lowest_of_the_charges_tried_somewhere_in_the_gap": 5, "sites_by_unpaired_electrons": {"0": 5}, "bonds_of_the_added_N": {"Y": {"mean_number": 4.6, "mean_length_angstrom": 2.35}}, "formation_energy_in_hse06_ev": {"mean": 11.8, "standard_deviation": 0.59, "sites": 5}, "formation_energy_in_r2scan_ev": {"mean": 9.15, "standard_deviation": 0.6, "sites": 5}}], "film": {"cells": 6, "atoms_in_a_cell": {"O": 63, "Y": 42}, "atoms_of_all_its_cells_by_number_of_bonds_in_r2scan": {"O": {"3": 35, "4": 296, "5": 45, "6": 2}, "Y": {"5": 39, "6": 160, "7": 53}}, "density_in_r2scan_rvv10_g_per_cm3": 5.09, "static_dielectric_constant_in_r2scan": 17.94, "electronic_dielectric_constant_in_r2scan": 3.91, "gap_in_hse06_ev": 5.2, "gap_in_r2scan_ev": 4.19, "cells_found_to_trap_one_hole_stably_with_nothing_added_in_hse06": "6 of 6", "level_of_that_hole_above_valence_edge_in_hse06_ev": {"mean": 0.88, "standard_deviation": 0.12, "sites": 6}, "cells_found_to_trap_one_electron_stably_with_nothing_added_in_hse06": "6 of 6", "level_of_that_electron_above_valence_edge_in_hse06_ev": {"mean": 4.74, "standard_deviation": 0.13, "sites": 6}}, "run_times": ["a batch of r²SCAN relaxations in our DFT code, 238 runs (105 to 106 atoms): 16 to 1,193 s each on 16 vCPUs (AMD EPYC).", "a batch of r²SCAN single points in our DFT code, 6 runs (105 atoms): 10 to 14 s each on 16 vCPUs (AMD EPYC).", "a batch of HSE06 relaxations in our DFT code, 46 runs (2 to 106 atoms): 13 to 1,182 s each on 16 vCPUs (AMD EPYC, Intel Xeon).", "a batch of HSE06 single points in our DFT code, 12 runs (105 to 106 atoms): 34 to 1,992 s each on 16 vCPUs (AMD EPYC)."]}